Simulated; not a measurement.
{"formula": "C14H11NO4S", "space_group": "P-1", "property": "spin–orbit splittings at the band edges", "method": {"name": "r²SCAN with spin–orbit coupling", "program": "dft", "known_error": "In our tests on 11 semiconductors with no atom heavier than tellurium, r²SCAN's split-off energies were typically 5% under the measured ones (in Carrier and Wei, arXiv:cond-mat/0403409), while its gaps are usually too narrow, and its spin splittings have had only one test against measurement (Sakano et al., arXiv:1205.3005)."}, "notes": ["The bands, and so the gap, were made self-consistent with spin–orbit coupling, with no atom moved.", "The crystal has an inversion, which with time reversal keeps every level twofold, so no band's spins are split.", "Coordinates of k are in the reciprocal axes of the conventional cell.", "The remaining notes are on the crystal's structure and ground state.", "In a crystal of molecules, the gap in r²SCAN+rVV10 was typically 35 to 45% narrower than by G₀W₀ in our tests."], "structure": {"cell": {"a": 8.144, "b": 8.648, "c": 10.074, "alpha": 99.34, "beta": 93.1, "gamma": 115.25}, "sites": [["C", "2i", 0.0206, 0.2277, 0.0395], ["C", "2i", 0.0185, 0.5309, 0.8298], ["C", "2i", 0.0289, 0.2819, 0.4694], ["C", "2i", 0.0546, 0.8924, 0.3578], ["C", "2i", 0.0901, 0.691, 0.9213], ["C", "2i", 0.1051, 0.8349, 0.4681], ["C", "2i", 0.1287, 0.1647, 0.6889], ["C", "2i", 0.166, 0.5525, 0.2257], ["C", "2i", 0.202, 0.3102, 0.0976], ["C", "2i", 0.2132, 0.3398, 0.5173], ["C", "2i", 0.2598, 0.2804, 0.6255], ["C", "2i", 0.274, 0.4692, 0.1895], ["C", "2i", 0.3467, 0.8493, 0.6214], ["C", "2i", 0.4672, 0.5215, 0.2373], ["H", "2i", 0.0081, 0.6726, 0.6159], ["H", "2i", 0.0365, 0.894, 0.0345], ["H", "2i", 0.1082, 0.4713, 0.8022], ["H", "2i", 0.1607, 0.9828, 0.3105], ["H", "2i", 0.1721, 0.1211, 0.7731], ["H", "2i", 0.2246, 0.6778, 0.2955], ["H", "2i", 0.2334, 0.7532, 0.9649], ["H", "2i", 0.2948, 0.7074, 0.6064], ["H", "2i", 0.3021, 0.8973, 0.7131], ["H", "2i", 0.3195, 0.4312, 0.4707], ["H", "2i", 0.4952, 0.911, 0.6318], ["O", "2i", 0.2875, 0.8982, 0.506], ["O", "2i", 0.343, 0.0935, 0.1381], ["O", "2i", 0.4367, 0.2453, 0.9492], ["O", "2i", 0.4465, 0.3329, 0.6704], ["N", "2i", 0.4602, 0.5799, 0.8093], ["S", "2i", 0.3826, 0.2473, 0.0829]], "relaxed_in": "r²SCAN+rVV10", "starting_structure": "a measured one from the Crystallography Open Database"}, "values": {"r²SCAN_gap_without_the_coupling_eV": 2.51, "r²SCAN_gap_with_the_coupling_eV": 2.51, "valence_top_at": "near k = (0.5, −0.25, 0.08)", "conduction_bottom_at": "zone-boundary point k = (0.5, −0.5, 0)", "valence_spin_splitting_meV": 0, "valence_spin_splitting_coefficient_α_eV_Å": 0, "conduction_spin_splitting_meV": 0, "conduction_spin_splitting_coefficient_α_eV_Å": 0}, "ground_state": {"method": "r²SCAN+rVV10", "program": "dft", "energy_above_hull_meV_per_atom": 287, "magnetic_order": "none"}, "notes_on_the_results": {"notes": ["Without the coupling, neither edge is a threefold level that lies clear of the other bands, so no split-off energy is given.", "The remaining notes are on the crystal's structure and ground state.", "Its volume ends 5% smaller than in the measured structure from which it began. The calculation leaves out thermal and zero-point expansion."]}, "run_times": {"this_property": ["r²SCAN single point, 2 runs (62 atoms): 10 s (18 k-points) and 15 s (64 k-points) on 16 vCPUs.", "r²SCAN single point with band energies, 3 runs (62 atoms, 18 k-points): from 14 s (bands at 15 k-points) to 64 s (bands at 97 k-points) on 16 vCPUs (Intel Xeon), summing to 1.8 min.", "r²SCAN+SOC single point with band energies (62 atoms, 18 k-points, with a search for the band edges over many further k-points): 22 s on 16 vCPUs (Intel Xeon).", "Together these used 41 vCPU-minutes."]}}